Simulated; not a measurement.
{"material": "amorphous Ti₅₈Hf₃₇Ge₅ oxide", "nominal_atomic_percent": {"Ge": 1.67, "Hf": 12.33, "O": 66.67, "Ti": 19.33}, "how_its_cells_were_made": "The learned potential PET-MAD-S 1.6 cooled 6 melts of about 100 atoms (starting temperature 3600 to 4200 K) at 79 to 91 K/ps, with its pressure corrected to DFT's, to 45% of their starting temperature, and then to 300 K in a few ps. VASP, in r²SCAN+rVV10 without spin, then relaxed each glass's atoms and volume at 0 K. Springs kept the hot anions from pairing. So fast a quench leaves more disorder than a real glass has, and the composition may really crystallise or unmix.", "cell": "Number 2 of 6. One cell's values scatter about the glass's.", "atoms_in_the_cell": {"Ge": 1, "Hf": 13, "O": 68, "Ti": 20}, "structure": {"method": "A learned potential's quench, last relaxed in r²SCAN+rVV10 by our DFT code.", "cubic_cell_side_angstrom": 10.689, "positions_angstrom": {"Ge": [[5.39, 10.5, 1.01]], "Hf": [[9.35, 7.89, 8.13], [7.63, 5.34, 7.22], [6.65, 8.36, 9.76], [0.54, 10.14, 0.94], [5.46, 0.31, 7.98], [5.81, 4.56, 4.69], [8.24, 10.18, 3.03], [1.36, 7.11, 10.12], [1.97, 9.68, 8.76], [3.96, 6.77, 7.26], [0.61, 6.51, 5.62], [4.89, 3.42, 7.54], [3.37, 4.72, 1.86]], "O": [[8.43, 7.92, 2.56], [5.0, 8.25, 6.2], [3.94, 8.3, 3.21], [0.63, 1.45, 1.31], [5.54, 2.39, 4.0], [6.07, 2.04, 8.73], [5.62, 5.54, 6.57], [1.62, 5.1, 3.21], [1.55, 10.06, 2.65], [10.05, 3.63, 10.52], [2.76, 2.91, 3.24], [9.85, 5.75, 1.7], [2.19, 9.15, 10.65], [6.29, 6.52, 3.77], [9.43, 9.95, 7.65], [7.3, 3.21, 0.59], [8.58, 8.55, 10.12], [0.15, 7.97, 1.08], [1.87, 2.19, 5.59], [8.59, 3.98, 8.39], [0.88, 4.44, 5.65], [6.78, 0.35, 6.22], [1.22, 7.68, 3.9], [6.29, 4.5, 8.92], [5.11, 7.01, 9.37], [9.94, 6.38, 9.84], [9.63, 1.23, 6.3], [0.51, 0.26, 9.71], [6.73, 3.27, 6.28], [3.98, 0.43, 1.74], [3.65, 4.94, 8.15], [7.54, 6.92, 8.4], [8.6, 1.43, 9.25], [6.8, 9.02, 4.08], [3.38, 2.51, 8.79], [3.59, 10.22, 7.71], [1.74, 9.76, 5.49], [2.66, 7.68, 8.51], [9.59, 9.91, 4.48], [0.37, 8.44, 8.97], [4.44, 1.54, 6.65], [5.51, 10.3, 9.97], [6.7, 0.67, 1.85], [3.57, 0.27, 4.44], [0.21, 2.86, 8.02], [9.21, 3.39, 5.46], [7.99, 7.87, 6.03], [10.13, 3.34, 2.94], [9.81, 5.95, 7.23], [7.22, 6.53, 0.34], [10.64, 8.2, 6.42], [4.02, 3.79, 5.73], [8.0, 1.4, 3.89], [6.61, 9.31, 7.97], [4.92, 2.99, 1.76], [4.89, 6.19, 1.48], [7.35, 4.04, 3.21], [4.17, 4.56, 10.6], [2.59, 6.35, 5.91], [1.35, 5.22, 9.18], [9.35, 10.27, 1.49], [9.83, 6.19, 4.16], [5.98, 8.82, 1.2], [1.11, 0.37, 7.31], [2.01, 3.67, 0.67], [4.09, 5.07, 3.72], [2.14, 6.35, 1.16], [7.79, 5.45, 5.18]], "Ti": [[0.21, 2.76, 6.24], [10.55, 10.0, 6.0], [6.6, 2.61, 2.21], [0.35, 3.12, 1.33], [5.38, 7.57, 2.54], [2.77, 3.95, 9.55], [10.24, 4.67, 9.07], [7.53, 2.9, 9.53], [2.57, 4.13, 4.72], [0.72, 6.56, 2.46], [5.7, 5.63, 10.35], [2.84, 0.67, 6.17], [10.08, 0.89, 8.4], [7.85, 1.79, 5.61], [4.06, 1.65, 3.21], [7.98, 7.19, 4.27], [8.99, 7.14, 0.85], [2.44, 9.23, 3.85], [6.55, 9.06, 5.98], [9.09, 4.38, 3.91]]}}, "density": {"method": "The volume that VASP's r²SCAN+rVV10 gave after the learned potential's quench.", "known_error": "It was 4% from the measured density (root mean square) in 45 oxide glasses and dense films.", "g_per_cm3": 6.04}, "thermal_conductivity": {"method": "Calculated by the harmonic theory of Allen and Feldman, in r²SCAN+rVV10 without spin, by our plane-wave PAW DFT code. That relaxed the cell's atoms again at its volume, to 0.003 eV/Å, and found its force constants by perturbation theory, at 500 eV and Γ. They were interpolated to 4×4×4 wavevectors, with the long-ranged forces of the Born charges. A mode's diffusivity sums its couplings to the others by the heat flux, and we gave that sum's delta function a Gaussian's standard deviation of 1.2 meV, which is four spacings of the lower half of the modes. The modes have Bose–Einstein statistics, and the structure is frozen at every temperature. Anharmonicity, the long free paths of sound waves, any electrons' heat and a film's interfaces are left out.", "known_error": "It usually reads low, and it failed its check on films. For about 55 bulk oxide glasses at room temperature, it gave a median 0.8 of the measured value, and 0.65 to 1.1 for eight in ten. About a quarter of those were measured as diffusivities, which we multiplied by our own heat capacities. For 19 oxide and nitride films the median was 0.8 too, but that range was 0.5 to 1.6, and it predicted the changes between one laboratory's films no better than assuming none. In–Zn and In–Ga–Zn oxides read 0.45 to 0.75, and no oxide of Hf or Zr could be checked. Other temperatures are nearly unchecked, and the cold values can be much lower still, as Si₃N₄'s was at 100 K.", "at_300_k_w_per_m_k": 0.945, "along_x_y_and_z_at_300_k_w_per_m_k": [0.959, 0.905, 0.97], "by_temperature_w_per_m_k": {"100 K": 0.428, "150 K": 0.619, "200 K": 0.763, "250 K": 0.868, "300 K": 0.945, "400 K": 1.04, "500 K": 1.1, "600 K": 1.13}}, "dielectric_response": {"method": "Perturbation theory in r²SCAN+rVV10 by our DFT code, on a shifted 2×2×2 mesh, with the ions' part from the harmonic modes at Γ. One soft mode can dominate that part in a cell.", "known_error": "These weren't themselves checked against measurements. In 356 oxide cells both constants were a median 2% above those of a method in VASP, whose static constant erred by about 25% against measured oxides. That one was 1.6 to 1.8 times too high for five of nine films with much La or Zr, and only 0.4 to 0.6 of the four highest measured constants, those of Nb₂O₅, SrTa₂O₆, LaLuO₃ and a bismuth borate.", "electronic_dielectric_constant": 4.87, "static_dielectric_constant": 21.1, "mean_born_charges_e": {"Ge": 3.7, "Hf": 5.25, "O": -2.51, "Ti": 4.95}}, "run_times": ["r²SCAN+rVV10 relaxation, perturbation theory with a field and Allen–Feldman sums in our DFT code (102 atoms): 914 s on 16 vCPUs (AMD EPYC)."]}